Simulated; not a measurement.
{"formula": "BaNiO3", "space_group": "P6_3/mmc", "property": "point defect", "of": {"defect": "Cl on O's site"}, "method": {"name": "DD-RSH-CAM supercell at one k-point, with the atoms held where r²SCAN left them after a search in PBEsol, and corrected for its size", "program": "VASP 6.6.1, with our DFT code for the band gap and the permittivities, and pydefect 0.10.1 for the correction", "known_error": "Seventeen donors' levels were 0.19 eV from measured ones on average, but the six deeper than 0.1 eV were 0.4 off and the worst 1.7."}, "notes": ["Charges from +1 to −1 were calculated, in a supercell of 60 atoms whose images lie 9.6 Å apart. There, at one mean-value k-point, away from Γ, VASP relaxed eleven defect structures with PBEsol, and then, with r²SCAN, the best at each charge that the defect held. A relaxation stops, often at its first step in the second functional, once it is predicted to gain under 4 meV more in the first or 8 meV in the second, and that gain is counted. One that runs out of steps may have up to 50 meV left. The size correction (after Kumagai and Oba) uses a static permittivity of 12 to 103 by axis.", "VASP then ran DD-RSH-CAM on three of the defect's structures and on the perfect cell, with the atoms held. Those are the states that were stable in r²SCAN or might become so, and the hybrid hasn't tested any other charge. The valence-band top is the perfect cell's highest level, moved by r²SCAN's step from its k-point to the true top, and the gap of 4.3 eV is DD-RSH-CAM's by our DFT code. DD-RSH-CAM's share of exact exchange falls from 100% at short range to 18% at long range, which is the inverse of the crystal's electronic permittivity, and is half way between at 0.3 Å. Where a band edge is made of d levels whose shell isn't full, DD-RSH-CAM's gap can be far too wide: by 1 to 3 eV in the monoxides from MnO to NiO (Liu et al., 2020, J. Phys.: Condens. Matter 32, 015502). In our tests it is 0.7 eV too wide in TiO₂, whose shell is empty, and in LiCoO₂, whose cobalt has no moment, it is 6.5 eV where HSE06 gives 4.2.", "Each charge's spin was chosen at a k-point that splits degenerate levels, and in PBEsol unless another came close there, so a higher one may be the true one. Only the nearest neighbours are listed, so longer bonds may be left out. The host's Ni may turn high-spin beside a defect, which wasn't sought, so lower states may have been missed.", "The remaining notes are on the crystal's structure and ground state.", "The gap in r²SCAN is typically 20 to 30% too narrow, by our tests."], "caution": "Some of these results are doubtful; see the notes after them.", "structure": {"cell": {"a": 5.65, "c": 4.779}, "sites": [["Ba", "2c", "1/3", "2/3", 0.25], ["Ni", "2a", 0, 0, 0], ["O", "6h", 0.8533, 0.7066, 0.25]], "relaxed_in": "r²SCAN", "starting_structure": "a calculated one from the Materials Project"}, "values": {"host_band_gap_eV": 4.32, "stable_charges": null, "transition_levels": [{"charges": "0/-1", "above_valence_band_eV": null, "below_conduction_band_eV": null}]}, "ground_state": {"method": "r²SCAN", "program": "our DFT code", "energy_above_hull_meV_per_atom": 0, "magnetic_order": "none"}, "notes_on_the_results": {"notes": ["The study in r²SCAN has these doubts. At a charge of −1, but for the move of the conduction-band bottom to HSE06's, electrons are bound hardly more deeply than in the perfect crystal, if at all, and may lie on the host. So that charge isn't counted. Whether a charge more negative than 0 is stable isn't known, since that turns on an energy that this method can't give. The hybrid ran only on its structures, so a level beside a charge of −1 isn't settled here either.", "As the Fermi level rises through the gap, the defect's charge seems to go from 0 to −1. (0/−1) isn't settled, and came out 1.41 eV above the valence-band top and 2.91 eV below the conduction-band bottom. No positive state was found to be stable in the gap.", "Counting from the valence-band top, the study from r²SCAN's energies, in HSE06's gap of 3.3 eV, has (+1/0) at 1.97 eV; (0/−1) at 2.13 eV. That puts (+1/0) 1.28 eV and (0/−1) 1.12 eV below HSE06's conduction-band bottom. Not all of that study's levels are settled.", "At a charge of 0, with one unpaired electron, it has 2 Ni at 2.30 Å, 2 O at 2.78 Å and 4 Ba at 2.98 to 3.02 Å, where O had 2 Ni at 1.87 Å and 4 Ba at 2.83 to 3.01 Å, and lies 0.5 Å off the site. At a charge of −1, with two unpaired electrons, it has 2 Ni at 2.44 Å, 2 O at 2.72 Å and 4 Ba at 2.95 Å, where O had 2 Ni at 1.87 Å and 4 Ba at 2.83 to 3.01 Å, and lies 0.6 Å off the site.", "At a charge of 0, DD-RSH-CAM leaves a force of 2.6 eV/Å, net of any in the perfect cell, on an atom, so that state might gain up to some tenths of an eV by relaxing.", "At a charge of 0 and −1 the host's own atoms have taken moments in the hybrid, which the runs without spin lack. That can make it far too stable, so these levels and energies can't be trusted.", "The remaining notes are on the crystal's structure and ground state.", "The crystal's relaxation began in space group P6_3mc with 10 atoms in the primitive cell, and ended within 0.03 Å of the higher symmetry of space group P6_3/mmc."]}, "run_times": {"this_property": ["Our DFT code, r²SCAN DFPT permittivity and Born charges with their ground state (10 atoms, 150 k-points, further k-points of its own for the field's response): 8 s on 16 vCPUs (AMD EPYC).", "Our DFT code, RPA@r²SCAN dielectric matrix at one q-point with its ground state (10 atoms, 2×2×2 k-mesh, 1,186 empty bands, 150 eV screening cutoff): 16 s on 16 vCPUs (AMD EPYC).", "Our DFT code, DD-RSH-CAM single point (10 atoms, 80 k-points): 19 s on 16 vCPUs (AMD EPYC).", "Our DFT code, DD-RSH-CAM's screened stand-in single point with band energies, 2 runs (10 atoms, 80 k-points): 29 s (bands at 1 k-point) and 33 s (bands at 2 k-points) on 16 vCPUs (AMD EPYC).", "Our DFT code, r²SCAN single point (10 atoms, 80 k-points): 7 s on 4 vCPUs (AMD EPYC).", "Our DFT code, HSE06 single point with band energies (10 atoms, 80 k-points, bands at 2 k-points): 26 s on 16 vCPUs (AMD EPYC).", "Our DFT code, r²SCAN single point with band energies (10 atoms, 150 k-points, bands at 4 k-points): 11 s on 4 vCPUs (AMD EPYC).", "Our DFT code, r²SCAN DFPT Γ-point phonons, permittivity and Born charges with their ground state (10 atoms, 150 k-points, further k-points of its own for the field's response): 18 s on 16 vCPUs (AMD EPYC).", "Our DFT code, r²SCAN DFPT Γ-point phonons with their ground state (10 atoms, 576 k-points): 32 s on 16 vCPUs (AMD EPYC).", "pydefect, finite-size charge corrections, 12 runs: 2 to 3 s each on 4 vCPUs, summing to 33 s.", "Its runs, timed or not, include those on the perfect crystal, and the semilocal search for the defect's structures."]}}